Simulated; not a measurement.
{"formula": "Ba4Pu3MoO12", "space_group": "P-1", "property": "altermagnetism and spin splitting", "method": {"name": "r²SCAN+U (U = 1 eV on Pu and 2.7 eV on Mo)", "program": "dft", "known_error": "Its classing of a given order agreed with a second analysis for all 137 antiferromagnets in our tests, so it is as sure as the calculated order and structure."}, "notes": ["These values belong to the calculated collinear order, which may well not be the real one, and another order would have others.", "The values leave out spin–orbit coupling.", "The remaining notes are on the crystal's structure and ground state.", "The moments on plutonium are the spins alone, without the orbital moment, which opposes the spin and is usually as large or larger. The real moments on plutonium, and their order, may be quite different, or they may vanish.", "The gap in r²SCAN+U may be too narrow, but a U on Mo or W can also open a gap in a crystal that is really a metal.", "r²SCAN+U can choose the wrong magnetic order, or give one to a crystal that really has none.", "With a U, an order of the d orbitals can distort a crystal far more than it really does."], "values": {"is_altermagnet": false, "largest_spin_moment_within_a_sphere_μB": 3.51}, "structure": {"cell": {"a": 7.478, "b": 7.493, "c": 7.497, "alpha": 108.95, "beta": 110.04, "gamma": 109.35}, "sites": [["Ba", "1a", 0, 0, 0], ["Ba", "1e", 0.5, 0.5, 0], ["Ba", "1f", 0.5, 0, 0.5], ["Ba", "1g", 0, 0.5, 0.5], ["Pu", "1b", 0, 0, 0.5], ["Pu", "1c", 0, 0.5, 0], ["Pu", "1d", 0.5, 0, 0], ["Mo", "1h", 0.5, 0.5, 0.5], ["O", "2i", 0.0014, 0.2438, 0.7618], ["O", "2i", 0.2073, 0.7415, 0.9483], ["O", "2i", 0.2192, 0.2614, 0.4718], ["O", "2i", 0.299, 0.0442, 0.75], ["O", "2i", 0.2987, 0.5394, 0.2698], ["O", "2i", 0.4878, 0.2574, 0.2587]], "relaxed_in": "r²SCAN+U (U = 1 eV on Pu and 2.7 eV on Mo)", "starting_structure": "a calculated one from the Alexandria database"}, "ground_state": {"method": "r²SCAN+U", "program": "dft", "energy_above_hull_meV_per_atom": 37, "magnetic_order": "antiferromagnetic"}, "notes_on_the_results": {"notes": ["In the calculated order, spins are parallel out to 4.29 Å, and opposed in all of the Mo–Pu1 pairs at 4.33 Å and in all of the Pu2–Pu3 pairs at 4.33 Å. An element's sites are numbered as they come in the structure. The real crystal's pattern can be another.", "It isn't an altermagnet, since a translation takes one spin's atoms to the other's, which makes the two spins' bands the same at every k-point. None of the orders that were searched is one.", "The remaining notes are on the crystal's structure and ground state.", "The crystal's relaxation began in space group Im-3m with 20 atoms in the primitive cell, and didn't keep that symmetry."]}}